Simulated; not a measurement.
{"formula": "Tl2AcSbS4", "space_group": "Imma", "property": "Bader charges", "method": {"name": "r²SCAN+rVV10, with Bader's analysis of the density", "program": "our DFT code", "known_error": "In our tests on over 100 crystals, our DFT code's and VASP's mean charges of an element differed by 0.01 e in the median, and by about 0.3 e at most, in perchlorates, where our DFT code's match a calculation with all the electrons."}, "notes": ["Sites are numbered by element in the order of the structure's list, and are given only where an element's atoms differ by 0.05 e or more.", "A Bader charge is not an oxidation state: in a salt it's usually smaller, and in an alloy it also counts how the atoms share the space.", "Our own script averages the atoms' charges, and gives any maximum of the density on a bond between two like atoms of a non-metal or metalloid to those atoms.", "The values leave out spin–orbit coupling.", "The remaining notes are on the crystal's structure and ground state.", "Without spin–orbit coupling, a narrow gap in r²SCAN+rVV10 of a compound of Sb, Te, Hg or Tl can be too wide as well as too narrow.", "With spin–orbit coupling a gap in r²SCAN+rVV10 is usually too narrow, so it needn't be nearer the real one than the gap without."], "values": {"mean_charges_e": {"Tl": 0.57, "Ac": 2.05, "Sb": 1.27, "S": -1.11}, "charges_of_unlike_sites_e": {"S1": -1.05, "S2": -1.17}, "mean_basin_volumes_Å3": {"Tl": 30.4, "Ac": 24.7, "Sb": 21.5, "S": 29.2}}, "structure": {"cell": {"a": 8.332, "b": 8.853, "c": 12.127}, "sites": [["Tl", "4a", 0, 0, 0], ["Tl", "4c", 0.25, 0.25, 0.25], ["Ac", "4b", 0, 0, 0.5], ["Sb", "4d", 0.25, 0.25, 0.75], ["S", "8h", 0, 0.0355, 0.7435], ["S", "8i", 0.2345, 0.25, 0.52]], "relaxed_in": "r²SCAN+rVV10", "starting_structure": "a calculated one from the Alexandria database"}, "ground_state": {"method": "r²SCAN+rVV10", "program": "our DFT code", "energy_above_hull_meV_per_atom": 77, "magnetic_order": "none"}, "run_times": {"this_property": ["Our DFT code, r²SCAN+rVV10 single point with Bader charges (16 atoms, 108 k-points): 25 s on 16 vCPUs (Intel Xeon)."]}}